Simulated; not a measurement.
{"formula": "LaY7O12", "space_group": "C2/c", "property": "point defect", "of": {"defect": "Ni on Y's site", "site": ["Y", "8f", 0.2194, 0.2513, 0.721]}, "method": {"name": "HSE06 supercell at one k-point, with the atoms held where r²SCAN left them after a search in PBEsol, and corrected for its size", "program": "VASP 6.6.1, with our DFT code for the band gap and the permittivities, and pydefect 0.10.1 for the correction", "known_error": "Twelve levels of V to Ni in five semiconductors, none an oxide or halide, lay 0.2 eV too near the valence band on average and up to 0.75."}, "notes": ["Only the nearest neighbours are listed, so longer bonds may be left out.", "The remaining notes are on the crystal's structure and ground state.", "The gap in r²SCAN is typically 20 to 30% too narrow, by our tests."], "caution": "Some of these results are doubtful; see the notes after them.", "structure": {"cell": {"a": 15.083, "b": 10.706, "c": 10.697, "beta": 134.75}, "sites": [["La", "4a", 0, 0, 0], ["Y", "4b", 0, 0.5, 0], ["Y", "4e", 0, 0.2235, 0.25], ["Y", "4e", 0, 0.7151, 0.25], ["Y", "8f", 0.2194, 0.2513, 0.721], ["Y", "8f", 0.2463, 0.4982, 0.5269], ["O", "8f", 0.0967, 0.3718, 0.4577], ["O", "8f", 0.1067, 0.1333, 0.7555], ["O", "8f", 0.1278, 0.3584, 0.0296], ["O", "8f", 0.1333, 0.1453, 0.2381], ["O", "8f", 0.1407, 0.404, 0.7699], ["O", "8f", 0.1463, 0.107, 0.5146]], "relaxed_in": "r²SCAN", "starting_structure": "an ordered model of a disordered alloy, made by putting other elements into a structure from the Materials Project or the Crystallography Open Database and relaxing it with the learned potential PET-OMat"}, "values": {"host_band_gap_eV": 5.57, "stable_charges": [2, 0, -1, -2, -3], "transition_levels": [{"charges": "+2/0", "above_valence_band_eV": 1.1, "below_conduction_band_eV": 4.47}, {"charges": "0/-1", "above_valence_band_eV": 1.35, "below_conduction_band_eV": 4.22}, {"charges": "-1/-2", "above_valence_band_eV": 4.13, "below_conduction_band_eV": 1.44}, {"charges": "-2/-3", "above_valence_band_eV": 4.87, "below_conduction_band_eV": 0.7}]}, "ground_state": {"method": "r²SCAN", "program": "our DFT code", "energy_above_hull_meV_per_atom": 13, "magnetic_order": "none"}, "notes_on_the_results": {"notes": ["Charges from +3 to −3 were calculated, in a supercell of 80 atoms whose images lie 10.7 Å apart. There, at one mean-value k-point, away from Γ, VASP relaxed 36 defect structures with PBEsol, and then, with r²SCAN, the best at each charge that the defect held. A relaxation stops, often at its first step in the second functional, once it is predicted to gain under 4 meV more in the first or 8 meV in the second, and that gain is counted. One that runs out of steps may have up to 50 meV left. The size correction (after Kumagai and Oba) uses a static permittivity of 13.7 to 13.8 by axis. Of three sites it is on the one that is lowest at a charge of −1, by 0.48 and 0.74 eV in PBEsol. Its other charges were started only there, and on another site its levels may differ. Of the five sites that Y has, only three were calculated.", "VASP then ran HSE06 on seven of the defect's structures and on the perfect cell, with the atoms held. Those are the states that were stable in r²SCAN or might become so, and the hybrid hasn't tested any other charge. The valence-band top is the perfect cell's highest level, moved by r²SCAN's step from its k-point to the true top, and the gap of 5.6 eV is HSE06's by our DFT code.", "As the Fermi level rises through the gap, the defect's charge goes from +2 to 0, then −1, then −2, then −3. (+2/0) lies 1.10 eV above the valence-band top and 4.47 eV below the conduction-band bottom. It takes more than one electron at once (negative U), and there the charge +1 lies 0.62 eV higher. (0/−1) lies 1.35 eV above the valence-band top and 4.22 eV below the conduction-band bottom. (−1/−2) lies 4.13 eV above the valence-band top and 1.44 eV below the conduction-band bottom. (−2/−3) lies 4.87 eV above the valence-band top and 0.70 eV below the conduction-band bottom.", "Counting from the valence-band top, the study from r²SCAN's energies, in the same gap, has (+3/+2) at 0.45 eV; (+2/+1) at 0.97 eV; (+1/0) at 1.09 eV; (0/−1) at 1.89 eV; (−1/−2) at 4.07 eV; (−2/−3) at 4.43 eV.", "At a charge of −1, with two unpaired electrons and 88% of the atoms' spin on one Ni, it has 4 O at 1.96 to 2.17 Å, where Y had 6 O at 2.23 to 2.38 Å (of which 2 O are now 3.01 to 3.09 Å away), and lies 0.5 Å off the site. At a charge of −2, with one unpaired electron and 91% of the atoms' spin on one Ni, it has 2 O at 1.77 Å, where Y had 6 O at 2.23 to 2.38 Å (of which 4 O are now 3.22 to 3.61 Å away), and lies 1.3 Å off the site. At a charge of 0, with one unpaired electron and 86% of the atoms' spin on one Ni, it has 4 O at 1.85 to 1.94 Å, where Y had 6 O at 2.23 to 2.38 Å (of which 2 O are now 3.08 to 3.23 Å away), and lies 0.6 Å off the site. At a charge of −3, it has 2 O at 1.79 Å, where Y had 6 O at 2.23 to 2.38 Å (of which 4 O are now 3.51 to 3.89 Å away), and lies 1.6 Å off the site. At a charge of +2, with one unpaired electron and 77% of the atoms' spin on one Ni, it has 5 O at 1.93 to 1.98 Å, where Y had 6 O at 2.23 to 2.38 Å (of which 1 O is now 2.81 Å away), and lies 0.6 Å off the site, and one O atom has moved 1.7 Å off its site.", "At a charge of +3, HSE06 leaves a force of 1.1 eV/Å, net of any in the perfect cell, on an atom of a localised state that misses being stable by 0.13 eV, so that state might gain up to some tenths of an eV by relaxing.", "Where Ni has a partly filled d or f shell, its levels are less sure, since its structures and spins are r²SCAN's, and a hybrid too can misplace such a shell. Much of the conduction-band bottom lies on La, whose 4f levels r²SCAN misplaces, so the defect's levels are less sure than usual.", "HSE06 often makes so wide a gap too narrow, by a few tenths of an eV or, in the widest, by over 2 eV, so levels may lie further from one edge or both than is given, and one just inside the true gap may be missed."]}, "run_times": {"this_property": ["Our DFT code, r²SCAN single point (40 atoms, 24 k-points): 9 s on 16 vCPUs (AMD EPYC).", "Our DFT code, HSE06 single point with band energies (40 atoms, 2×2×2 k-mesh, bands at 3 k-points): 4.6 min on 16 vCPUs (AMD EPYC).", "Our DFT code, r²SCAN single point with band energies (40 atoms, 32 k-points, bands at 4 k-points): 17 s on 16 vCPUs (AMD EPYC).", "Our DFT code, r²SCAN DFPT Γ-point phonons, permittivity and Born charges with their ground state (40 atoms, 24 k-points, further k-points of its own for the field's response): 3.0 min on 16 vCPUs (AMD EPYC).", "pydefect, finite-size charge corrections, 48 runs: 2 to 3 s each on 4 vCPUs, summing to 1.9 min.", "Its runs, timed or not, include those on the perfect crystal, and the semilocal search for the defect's structures."]}}